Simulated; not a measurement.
{"formula": "C14H15BrN2O2", "space_group": "C2", "property": "band gap", "method": {"name": "HSE06, without phonons or spin–orbit coupling, but for the values that name the coupling", "program": "dft", "known_error": ""}, "notes": ["Coordinates of k are in the reciprocal axes of the conventional cell."], "values": {"band_gap_eV": 3.87, "gap_type": "indirect, but nearly direct", "valence_top_at": "Γ", "conduction_bottom_at": "zone-boundary point k = (0.5, 0.5, 0)", "least_direct_gap_eV": 3.9, "least_direct_gap_at": "Γ", "band_gap_with_spin_orbit_eV": 3.87}, "structure": {"cell": {"a": 14.176, "b": 6.831, "c": 14.098, "beta": 106.59}, "sites": [["C", "4c", 0.0055, 0, 0.1288], ["C", "4c", 0.0188, 0.9974, 0.24], ["C", "4c", 0.0232, 0.2059, 0.2821], ["C", "4c", 0.0652, 0.8838, 0.7378], ["C", "4c", 0.0807, 0.4527, 0.1839], ["C", "4c", 0.1256, 0.1829, 0.4551], ["C", "4c", 0.1573, 0.5904, 0.1713], ["C", "4c", 0.1578, 0.6329, 0.0743], ["C", "4c", 0.1965, 0.2889, 0.324], ["C", "4c", 0.2092, 0.2074, 0.4137], ["C", "4c", 0.217, 0.697, 0.2502], ["C", "4c", 0.2183, 0.7799, 0.0571], ["C", "4c", 0.224, 0.3897, 0.8643], ["C", "4c", 0.225, 0.3482, 0.768], ["H", "4c", -0.0023, 0.8508, 0.1], ["H", "4c", 0.0245, 0.1932, 0.5874], ["H", "4c", 0.0451, 0.2814, 0.7544], ["H", "4c", 0.0608, 0.8833, 0.6591], ["H", "4c", 0.068, 0.0666, 0.1102], ["H", "4c", 0.0607, 0.0818, 0.9095], ["H", "4c", 0.064, 0.7321, 0.7621], ["H", "4c", 0.0884, 0.9255, 0.2778], ["H", "4c", 0.1085, 0.5534, 0.0135], ["H", "4c", 0.1359, 0.948, 0.7788], ["H", "4c", 0.1774, 0.5053, 0.8781], ["H", "4c", 0.1805, 0.4323, 0.7059], ["H", "4c", 0.2176, 0.6674, 0.3258], ["H", "4c", 0.2192, 0.813, 0.9821], ["H", "4c", 0.2576, 0.3354, 0.2979], ["O", "4c", 0.0028, 0.4576, 0.8726], ["O", "4c", 0.1351, 0.1563, 0.5441], ["N", "4c", 0.0368, 0.2094, 0.388], ["N", "4c", 0.1032, 0.3218, 0.2625], ["Br", "4c", 0.1625, 0.6646, 0.5036]], "relaxed_in": "r²SCAN+rVV10", "starting_structure": "a measured one from the Crystallography Open Database"}, "ground_state": {"method": "r²SCAN+rVV10", "program": "dft", "energy_above_hull_meV_per_atom": 216, "band_gap_eV": 3.02, "magnetic_order": "none"}, "notes_on_the_results": {"notes": ["Spin–orbit coupling doesn't change the gap in r²SCAN on this structure, and so is taken not to change HSE06's.", "The remaining notes are on the crystal's structure and ground state.", "Its volume ends 8% smaller than in the measured structure from which it began. The calculation leaves out thermal and zero-point expansion."]}, "run_times": {"this_property": ["HSE06 single point with band energies (68 atoms, 15 k-points, bands at 5 k-points): 54 s on 32 vCPUs (Intel Xeon).", "r²SCAN single point, 2 runs (68 atoms): 20 s (25 k-points) and 30 s (72 k-points) on 16 vCPUs (Intel Xeon).", "r²SCAN single point with band energies, 2 runs (68 atoms, 25 k-points): 41 s (bands at 30 k-points) and 52 s (bands at 56 k-points) on 16 vCPUs (Intel Xeon).", "r²SCAN+SOC single point with band energies (68 atoms, 25 k-points, with a search for the band edges over many further k-points): 4.5 min on 16 vCPUs (Intel Xeon).", "Together these used 2.3 vCPU-hours.", "Of these, the runs added for a study of the band edges with spin–orbit coupling (methods run: r²SCAN, r²SCAN+SOC) used 1.8 vCPU-hours.", "A calculation may also rest on runs that weren't added for it."]}}